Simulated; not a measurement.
{"step": "SiH3SiH2SiH2* → SiH2SiH2* + SiH3*", "face": "tetragonal MoSi₂(110)", "about": "Part of a network of reactions for the thermal atomic layer deposition of MoSi2 on itself. The slab was cut from the crystal at rev-vdW-DF2's lattice (a = 3.215, c = 7.867 Å), and is 6.8 Å thick, with its lowest 50% of atoms held and Mo and Si outermost. In rev-vdW-DF2 its surface energy is 8% above that of the lowest face that was tried, (112), at chemical potentials midway between those of the film's equilibria with its two neighbouring solids. In rev-vdW-DF2's tests of this slab with Cl, CO and an adatom, a finer k-mesh than the energies' moved an energy of adsorption by up to 0.005 eV (0.2%), a wider cell (where the site was the same) by 0.007 eV (0.3%), and more held layers by 0.04 eV (2.1%), where the percentages are of those energies' mean size. The film is taken to be this form of the crystal, though it may grow in another, or be amorphous.", "method": "Plane-wave PAW DFT in our DFT code. rev-vdW-DF2 made the structures and vibrations, from starts that learned potentials proposed, and r²SCAN+rVV10, optB88-vdW and RPBE are single points on those structures. optB88-vdW is close kin to rev-vdW-DF2, so their agreement shows little, and RPBE has no dispersion, so it binds large fragments too weakly. A star marks what is adsorbed. Each fragment is alone in its cell on a clean face, where a film that grows is crowded and rough. Energies are electronic, with no zero-point energy unless they say so. The slab is Mo28Si56, with its lowest 42 atoms held, in a cell of 1.25 nm² by 22.5 Å, with a dipole correction. Its k-mesh is 2×2 shifted for structures and 3×3 for energies, which are extrapolated from a Gaussian smearing of 0.2 eV. Each energy had a search for lower electronic states. rev-vdW-DF2's also tested for a magnet, and the other methods have spin only where it found one. Wavenumbers are with the slab held still, so by the reduced mass the stretch of a bond to one of its atoms is too low, by up to about half where that atom is much the lighter. Reactants and products are each at their lowest found, and apart, from runs that aren't among those timed here. Atoms count as bonded within 1.22 times the sum of their covalent radii plus 0.1 Å, and hollows of different stacking aren't told apart.", "search": "The learned potential PET-MAD began 18 scans and 40 guesses with the bonds half made, and refined the lowest, which it also tried at 24 other places. Another learned potential climbed from 32 copies of the lowest tops. DFT tried 2 of the lowest paths, and a lower one may exist. Moves between sites and conformers are taken to be faster than the step. One calculator jumped between all these structures, which is the likely cause of any warning on its trajectory's energy.", "known_errors": ["Against 15 barriers of small molecules on Ru, Rh, Ir and NiAl, derived from measurements (three are those of functionals that match molecular beams, one of them RPBE), the mean absolute error was 0.41 eV (46% of the mean size) in rev-vdW-DF2, 0.50 (55%) in r²SCAN+rVV10, 0.35 (39%) in optB88-vdW and 0.16 (18%) in RPBE. On average rev-vdW-DF2 put the 7 from the gas 0.56 eV (77%) too low, the 5 splittings on the surface 0.29 eV (31%) too low and the 3 recombinations 0.28 eV (22%) too high. In rev-vdW-DF2, 29 differences between them of over 0.2 eV (0.87 on average) were 58% off, and 86% had the right sign. So rev-vdW-DF2 missed our pass mark (0.2 eV and 25%, with differences under 50% off and 85% right in sign). RPBE met it. Trends between faces are barely tested. No measured case had a halogen, a precursor or a large ligand, or was on Mo or a silicide.", "A random 162 steps were searched again on PET-MAD alone, about three times as hard and from another seed. In rev-vdW-DF2 its top was over 0.1 eV lower (about 14% of a typical barrier) in 24, and that much higher in 11. Only 10 of the lower ones were converged saddles that lead to the products, and those were at most 0.5 eV lower.", "As a test of the program alone, VASP made r²SCAN+rVV10 single points on the same structures for 1099 steps of smaller fragments without spin. Its barriers differed from our DFT code's by a mean 0.004 eV (0.6% of their mean size), and by at most 0.03."], "outcome": "The top is a saddle that was converged on DFT's forces, with a negative curvature along its mode. DFT relaxations from its two sides gave the structures before and after it. Those could stop at 0.05 eV/Å, so either may be a shelf and no true minimum.", "top_above_the_reactants_eV": {"rev-vdW-DF2": 0.41, "r²SCAN+rVV10": 0.53, "optB88-vdW": 0.37, "RPBE": 0.4, "range": "0.16 eV, 37% of their mean size (0.16 eV without RPBE)"}, "reaction_energy_eV": {"rev-vdW-DF2": 0.08, "r²SCAN+rVV10": 0.19, "optB88-vdW": -0.03, "RPBE": 0.08, "range": "0.22 eV, of values near zero (0.22 eV without RPBE)", "signs": "too near zero to tell"}, "rates": {"about": "By transition-state theory, at kT/h over the highest in free energy of the top and the two sides, with no tunnelling, diffusion or count of equivalent paths. Where two fragments meet, a constant is per site, and is to be multiplied by both coverages. The adsorbate's atoms vibrate harmonically on a rigid slab, with imaginary modes and those under 50 cm⁻¹ raised to that, which understates the entropy of what is loosely bound.", "°C": [200, 300, 400], "forward": {"rev-vdW-DF2_zero_point_change_to_the_top_eV": 0.0, "rev-vdW-DF2_prefactor_over_the_top_at_300_°C_per_s": "5.3e+12", "log10_rate_constant_per_s": {"rev-vdW-DF2": [8.3, 9.1, 9.7], "r²SCAN+rVV10": [7.1, 8.1, 8.8], "optB88-vdW": [8.8, 9.5, 10.0], "RPBE": [8.4, 9.2, 9.7], "range": [1.7, 1.4, 1.2], "range_without_RPBE": [1.7, 1.4, 1.2]}}, "backward": {"rev-vdW-DF2_zero_point_change_to_the_top_eV": -0.04, "rev-vdW-DF2_prefactor_over_the_top_at_300_°C_per_s": "6.7e+12", "log10_rate_constant_per_s": {"rev-vdW-DF2": [9.7, 10.3, 10.7], "r²SCAN+rVV10": [9.6, 10.2, 10.6], "optB88-vdW": [8.9, 9.6, 10.1], "RPBE": [9.7, 10.3, 10.7], "range": [0.8, 0.7, 0.6], "range_without_RPBE": [0.8, 0.7, 0.6]}}}, "in_rev-vdW-DF2": {"apart": {"SiH3SiH2SiH2*": "Si to 1 Mo and 2 Si (×2); H to 1 Mo (×3); Si to 1 Mo and 1 Si", "SiH2SiH2*": "Si to 1 Mo and 1 Si (×2); H to 1 Mo (×2)", "SiH3*": "Si to 1 Mo and 1 Si; H to 1 Mo"}, "along_the_path": {"before": {"eV_against_the_top_on_the_structures_mesh": -0.27, "parting_Si4–Si7_Å": 2.41, "bonded": "Si to 1 Mo and 1 Si (×2); H to 1 Mo (×3); Si to 1 Mo"}, "top": {"eV_against_the_top_on_the_structures_mesh": 0.0, "parting_Si4–Si7_Å": 2.69, "bonded": "Si to 1 Mo and 1 Si (×3); H to 1 Mo (×3)"}, "after": {"eV_against_the_top_on_the_structures_mesh": -0.18, "parting_Si4–Si7_Å": 3.32, "bonded": "Si to 1 Mo and 2 Si (×2); H to 1 Mo (×3); Si to 1 Mo and 1 Si"}}, "at_the_top": {"bonds_to_the_slab_Å": {"Si1–Si(s)": [2.38], "Si1–Mo(s)": [2.55], "H2–Mo(s)": [1.84], "Si4–Mo(s)": [2.53], "Si4–Si(s)": [2.54], "H5–Mo(s)": [1.8], "Si7–Si(s)": [2.54], "Si7–Mo(s)": [2.56], "H8–Mo(s)": [1.82]}, "own_bonds_Å": {"Si1–H2": 1.73, "Si1–H3": 1.5, "Si1–Si4": 2.38, "Si4–H5": 1.75, "Si4–H6": 1.51, "Si4–Si7": 2.69, "Si7–H8": 1.71, "Si7–H9": 1.51, "Si7–H10": 1.5}, "bader_charge_e": -0.59, "bader_charges_e": {"Si1": 0.91, "Si4": 0.95, "Si7": 1.51}, "work_function_eV": {"clean": 4.45, "with_it": 4.58}, "d_band_centre_of_the_bonded_atoms_when_clean_eV": -0.11, "largest_move_of_a_slab_atom_Å": 0.24, "wavenumbers_cm-1": "133i 82 148 164 184 240 253 303 340 353 360 390 405 474 499 595 649 652 658 911 942 988 1046 1481 1525 1588 2040 2052 2068 2073", "structure_Å": "Si1 0.00 0.00 2.01; H2 1.19 1.23 1.76; H3 0.73 -0.61 3.18; Si4 -2.35 0.41 2.07; H5 -3.41 -0.93 1.66; H6 -2.93 0.34 3.45; Si7 -3.00 3.02 2.18; H8 -2.34 4.51 1.67; H9 -1.95 2.85 3.25; H10 -4.22 3.50 2.90; Si(s) -0.70 -1.13 0.04; Mo(s) 1.06 1.04 -0.07; Si(s) -1.46 1.61 0.01; Mo(s) -3.26 -0.54 -0.09; Si(s) -4.16 1.93 0.20; Mo(s) -2.38 4.03 -0.09"}}, "run_times": ["a search for a fragment's poses with the learned potential PET-MAD (94 atoms): 602 s on 16 vCPUs (Intel Xeon).", "a search for a step's saddles with the learned potential PET-MAD (94 atoms): 803 s on 16 vCPUs (AMD EPYC).", "rev-vdW-DF2 search for a saddle and its ends in our DFT code, with the learned potential PET-MAD choosing the steps (94 atoms): 813 s on 16 vCPUs (AMD EPYC).", "rev-vdW-DF2 relaxation of a slab in our DFT code (84 atoms): 23 s on 16 vCPUs (AMD EPYC).", "rev-vdW-DF2 single point on a slab in our DFT code, with a search for lower electronic states, 3 runs (84 to 94 atoms): 35 to 640 s each on 16 vCPUs (AMD EPYC, Intel Xeon).", "r²SCAN+rVV10 single point on a slab in our DFT code, with a search for lower electronic states, 2 runs (84 to 94 atoms): 158 to 251 s each on 16 vCPUs (AMD EPYC, Intel Xeon).", "optB88-vdW single point on a slab in our DFT code, with a search for lower electronic states, 2 runs (84 to 94 atoms): 45 to 63 s each on 16 vCPUs (AMD EPYC, Intel Xeon).", "RPBE single point on a slab in our DFT code, with a search for lower electronic states, 2 runs (84 to 94 atoms): 57 to 101 s each on 16 vCPUs (Intel Xeon).", "searches for saddles and their ends with a learned potential, and not DFT (94 atoms): 25 s on one shared H100.", "rev-vdW-DF2 force constants of an adsorbate by finite differences in our DFT code, 2 runs (94 atoms): 450 to 606 s each on 16 vCPUs (AMD EPYC, Intel Xeon)."]}